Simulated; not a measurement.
{"formula": "Y3Co4Ga2", "space_group": "C2/m", "property": "relaxed structure and formation energy", "method": {"name": "r²SCAN", "program": "dft", "known_error": "On magnetic metals in our tests, it missed measured formation enthalpies by 0.08 eV per atom and volumes by 2% on average. Its competing phases and elements may have used any of our builds. Put on one zero, their energies agreed within 0.13 meV per atom in nine of ten, but about one magnetic run in fifty ended in another state."}, "notes": ["A learned potential took the relaxation's first steps, and DFT finished it. No distortion of lower symmetry was looked for, except any that an order of spins or orbitals brings, so the crystal may be unstable against one.", "The hull is built from a list of measured and predicted phases of these elements, in the same method. Most of those were relaxed by a learned potential and then loosely by DFT, which in a few left the potential's cell as it was.", "In our tests the cohesive energies of 22 transition metals missed by 0.4 eV per atom on average, and a compound carries its elements' errors in proportion.", "The states at the Fermi level are averaged over about 0.1 eV.", "A label such as Y1 counts that element's sites, in the structure's order.", "The formation energy is relative to hcp Y (ferromagnetic in r²SCAN, unlike the real metal; the moments lower that metal by about 40 meV per Y atom), ferromagnetic fcc Co (lower in r²SCAN than its usual form) and α-Ga.", "Our list of phases has no other structure of this formula, so none was compared.", "r²SCAN puts the magnetic metals Cr, Fe and Co too low in energy beside many of their compounds, so one that has been made can seem unstable, most of all where that element is among its competing phases. In our tests, the formation energies of CoSb, Co₂P, Zr₂Co, HfCo₂, FeGe, FeSi and Cr₃Si lay about 0.1 to 0.2 eV per atom above measured ones, but those of Pt's alloys with Cr or Fe (CrPt₃, FePt, FePt₃ and Fe₃Pt) lay about as far below.", "r²SCAN can give a metal moments that are too large, or that the real one lacks, and can choose the wrong order."], "structure": {"cell": {"a": 10.064, "b": 4.17, "c": 8.02, "beta": 102.08}, "sites": [["Y", "2a", 0, 0, 0], ["Y", "4i", 0.3762, 0, 0.6189], ["Co", "4i", 0.082, 0, 0.6294], ["Co", "4i", 0.2449, 0, 0.9215], ["Ga", "4i", 0.3211, 0, 0.2297]], "relaxed_in": "r²SCAN", "before_relaxation": {"source": "a calculated one from the Open Quantum Materials Database", "space_group": "C2/m", "cell": {"a": 9.842, "b": 4.062, "c": 8.111, "beta": 99.41}, "sites": [["Y", "2a", 0, 0, 0], ["Y", "4i", 0.3735, 0, 0.6246], ["Co", "4i", 0.0802, 0, 0.625], ["Co", "4i", 0.2606, 0, 0.9198], ["Ga", "4i", 0.322, 0, 0.2256]]}}, "values": {"formation_energy_eV_per_atom": -0.307, "energy_above_hull_meV_per_atom": 94, "cohesive_energy_eV_per_atom": 4.41, "band_gap_eV": 0.0, "states_at_fermi_level_per_eV_per_atom": 0.54, "unenhanced_sommerfeld_coefficient_mJ_per_K2_per_mol_of_atoms": 1.27, "density_g_per_cm3": 6.48, "volume_Å3_per_atom": 18.28, "magnetic_order": "ferromagnetic", "kind_of_order_is_decided_in_this_method": true, "net_moment_μB_per_formula_unit": 5.48, "dimensions_of_bonding": 3, "is_polar": false, "nearest_neighbours_Å": {"Co–Co": 2.37, "Co–Ga": 2.43, "Y–Co": 2.67}, "neighbours": {"Y1": "8 Co (2 at 2.67, 2 at 3.25 and 4 at 3.26 Å, the nearest two 180° apart), 6 Ga (2 at 3.37 and 4 at 3.52 Å) and 4 Y at 3.69 Å", "Y2": "6 Co at 2.93 to 3.00 Å, 4 Ga (1 at 3.03, 1 at 3.05 and 2 at 3.28 Å) and 5 Y (1 at 3.44, 2 at 3.52 and 2 at 3.69 Å)", "Co1": "2 Co at 2.37 and 2.56 Å, 2 Ga at 2.47 Å and 6 Y at 2.93 to 3.25 Å", "Co2": "3 Co (2 at 2.43 and 1 at 2.56 Å), 3 Ga at 2.43 Å and 4 Y (1 at 2.67, 1 at 3.00 and 2 at 3.26 Å)", "Ga": "5 Co (3 at 2.43 and 2 at 2.47 Å) and 5 Y at 3.03 to 3.37 Å"}, "lowest_mixture_of_other_formulas": [{"formula": "YGa", "space_group": "Cmcm", "share_of_atoms": 0.444, "formation_energy_eV_per_atom": -0.764, "structure_is_from": "the Materials Project"}, {"formula": "Y3Co8", "space_group": "Im-3m", "share_of_atoms": 0.342, "formation_energy_eV_per_atom": -0.14, "structure_is_by_analogy": true}, {"formula": "YCo11", "space_group": "I4_1/amd", "share_of_atoms": 0.213, "formation_energy_eV_per_atom": -0.06, "structure_is_from": "our own calculations"}], "energy_above_that_mixture_meV_per_atom": 94}, "notes_on_the_results": {"notes": ["The relaxed crystal is itself among the listed phases, one from OQMD."]}, "run_times": {"relaxation_and_ground_state": ["The learned potential PET-OMat, first guess at the structure, which DFT may not use (9 atoms): 12 s on 4 vCPUs (AMD EPYC).", "r²SCAN single point, 3 runs: from 12 s (9 atoms, 60 k-points, spin-polarised) to 29 s (18 atoms, 36 k-points, spin-polarised) on 4 vCPUs (AMD EPYC), summing to 56 s.", "r²SCAN single point, 28 runs (spin-polarised): from 11 s (9 atoms, 300 k-points, light settings) to 66 s (18 atoms, 150 k-points, light settings) on 16 vCPUs (AMD EPYC), summing to 16 min.", "r²SCAN relaxation, 5 runs (spin-polarised): from 43 s (9 atoms, 240 k-points, 8 steps) to 1.7 min (18 atoms, 120 k-points, 13 steps) on 16 vCPUs (AMD EPYC), summing to 5.5 min.", "r²SCAN single point (9 atoms, 300 k-points, spin-polarised, light settings): 5.1 min on 16 vCPUs (AMD EPYC).", "r²SCAN single point with band energies (9 atoms, 576 k-points, bands at 369 k-points, spin-polarised): 35 s on 16 vCPUs (AMD EPYC).", "Together these used 7.2 vCPU-hours."]}}